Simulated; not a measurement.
{"formula": "AgI", "space_group": "P6_3mc", "property": "relaxed structure and ground state", "method": {"name": "LDA", "program": "dft", "in_general": "The crystal is relaxed with density functional theory in a plane-wave PAW code, using LDA, the local density approximation, with spin. DFT starts from a learned potential's guess (PET-MAD or PET-OMat) where that lies near the starting structure, and from the starting structure too where the guess goes far. A few collinear magnetic orders are tried wherever a moment survives, and the relaxation keeps the starting symmetry unless such an order lowers it. All this is at 0 K, for perfectly ordered crystals, without zero-point energy, spin–orbit coupling, a Hubbard U or long-range dispersion forces.", "caveats": ["Spin–orbit coupling, which is left out, may narrow this gap. In our tests on 207 iodides, pooled over methods from PBE and r²SCAN to hybrids and G₀W₀, it took 0.2 eV off the gap in the median, and up to 0.5.", "Its PAW files were made for PBE, and in tests two programs' LDA formation energies typically differed by 0.01 eV per atom, and by 0.02 in oxides."]}, "structure": {"cell": {"a": 4.49, "c": 7.331}, "sites": [["Ag", "2b", "1/3", "2/3", 0], ["I", "2b", "1/3", "2/3", 0.3752]], "relaxed_in": "LDA", "starting_structure": "a measured one from the Crystallography Open Database", "before_relaxation": {"space_group": "P6_3mc", "cell": {"a": 4.59, "c": 7.52}, "sites": [["Ag", "2b", "1/3", "2/3", 0], ["I", "2b", "1/3", "2/3", 0.37]]}}, "values": {"volume_Å3_per_atom": 32.0, "density_g_per_cm3": 6.09, "formation_energy_eV_per_atom": -0.15, "band_gap_eV": 1.09, "least_direct_gap_eV": 1.09, "magnetic_order": "none"}, "measured": ["Measured at an unlisted temperature: a = 4.590 Å and c = 7.520 Å (Helmholz, The Journal of Chemical Physics, 1935; COD 1011025). Cells that old were often given in kX units, and so may be 0.2% too short. The relaxed volume is 6.7% smaller. In the measured cell, the relaxed fractional coordinates put every atom within 0.02 Å of its measured place."], "notes_on_the_results": {"notes": ["Relaxed AgI: space group P6_3mc, 4 atoms in the primitive cell, 32.00 Å³ per atom, 6.09 g/cm³", "Neighbours: Ag has 4 I at 2.75 Å [AgI₄ tetrahedron]. I has 4 Ag at 2.75 Å.", "Formation energy: −0.150 eV per atom, from fcc Ag (space group Fm-3m) and solid I₂ (space group Cmce).", "Magnetism: no moments. No lower state came from starting with parallel or opposed spins.", "Band gap (LDA): 1.09 eV, direct, at Γ. Spin–orbit coupling, which is left out, may narrow this gap. In our tests on 207 iodides, pooled over methods from PBE and r²SCAN to hybrids and G₀W₀, it took 0.2 eV off the gap in the median, and up to 0.5."]}, "run_times": {"this_calculation": ["The learned potential PET-MAD, first guess at the structure, which DFT may not use (4 atoms): 11 s on 4 vCPUs (AMD EPYC).", "LDA single point, 4 runs (4 atoms): from 2 s (75 k-points, light settings) to 7 s (75 k-points, spin-polarised, light settings) on 4 vCPUs, summing to 18 s.", "LDA relaxation (4 atoms, 75 k-points, 5 steps): 5 s on 4 vCPUs (AMD EPYC).", "LDA single point with band energies, 2 runs (4 atoms, 100 k-points): 2 s (bands at 3 k-points) and 5 s (bands at 60 k-points) on 4 vCPUs (AMD EPYC).", "Together these used 2.7 vCPU-minutes."]}}